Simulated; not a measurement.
{"formula": "Sr2LuIrO6", "space_group": "P2_1/c", "property": "magnetic moments under pressure", "method": {"name": "r²SCAN, from cells of slightly less and more volume with the shape and atoms relaxed, at 0 K", "program": "dft", "known_error": "In our tests of r²SCAN on three strongly magnetic metals, the net moment's fall with pressure was within 12% of the measured one in two of them, but three times too small in YFe₂, and in 29 crystals whose d ln m/d ln V was 1 or more, another meta-GGA found no magnetic order in half, and typically differed by a factor of two in the rest."}, "notes": ["The values leave out spin–orbit coupling.", "The remaining notes are on the crystal's structure and ground state.", "Without a U, r²SCAN can turn an insulating oxide or halide with moments into a metal.", "The magnetic orders were compared without spin–orbit coupling, which is strong on Ir, and can change which is lowest.", "r²SCAN can give a metal moments that are too large, or that the real one lacks, and can choose the wrong order."], "caution": "The crystal's structure or ground state is in some doubt; see the notes after the results.", "structure": {"cell": {"a": 5.744, "b": 5.744, "c": 9.919, "beta": 125.1}, "sites": [["Sr", "4e", 0.2566, 0.0278, 0.7511], ["Lu", "2a", 0, 0, 0], ["Ir", "2d", 0.5, 0, 0.5], ["O", "4e", 0.1993, 0.0107, 0.2626], ["O", "4e", 0.2641, 0.7068, 0.0327], ["O", "4e", 0.3287, 0.2301, 0.0338]], "relaxed_in": "r²SCAN", "starting_structure": "a calculated one from the Materials Project"}, "values": {"log_moment_slope_with_log_volume": 0.05, "hydrostatic_bulk_modulus_GPa": 159}, "ground_state": {"method": "r²SCAN", "program": "dft", "energy_above_hull_meV_per_atom": 0, "magnetic_order": "ferromagnetic"}, "notes_on_the_results": {"notes": ["With 2% less and more volume (steps of 0.02 in ln V), and the shape and atoms relaxed, in the same magnetic order, the pressure changes by +3.31 and −3.03 GPa, which is a bulk modulus of 159 GPa. Each 1% of volume changes a by 0.30%, b by 0.37% and c by 0.31%, and the angles too.", "The integral of the spin density's size, which is 0.21 μB per atom, changes by −0.10% when squeezed and by +0.10% when stretched, so d ln m/d ln V is 0.05. The net moment doesn't change.", "The remaining notes are on the crystal's structure and ground state.", "The gap depends on the magnetic order: on the k-points of the final runs in r²SCAN, an order with opposed spins at +18.1 meV per Ir has a gap of about 0.3 eV, where the given order has none.", "Spin–orbit coupling takes the ground state's density of states at the Fermi level from 0.32 to 0.24 per eV per atom.", "By the formula's charges, its Ir has four 5d electrons, and in an octahedron spin–orbit coupling usually leaves such an ion with no moment (J = 0). So the real crystal may well have no moments on Ir, and no order of them. In our tests K₂OsBr₆ and Ba₂YIrO₆ kept their moments even with the coupling, though both are really non-magnetic (Warzanowski et al., doi:10.1103/PhysRevB.108.125120, 2023; and Hammerath et al., arXiv:1707.06027, 2017)."]}, "run_times": {"this_property": ["r²SCAN relaxation in a fixed cell, 9 runs (20 atoms, 350 k-points, spin-polarised): from 80 s (3 steps) to 3.0 min (7 steps) on 16 vCPUs (AMD EPYC), summing to 17 min."]}}